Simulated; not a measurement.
{"formula": "Y4Ga2O9", "space_group": "P2_1/c", "property": "refractive index and optical absorption", "method": {"name": "r²SCAN by independent particles, moved to HSE06's gap, without excitons, local fields, phonons or spin–orbit coupling", "program": "dft", "known_error": "In our tests on 54 crystals with direct gaps over 1.2 eV, it missed the refractive index measured below the gap by 3% on average, while Abbe numbers were about a quarter too high, and absorption near the edge was often only half the measured."}, "notes": ["The remaining notes are on the crystal's structure and ground state.", "The gap in r²SCAN is typically 20 to 30% too narrow, by our tests."], "caution": "The crystal's structure or ground state is in some doubt; see the notes after the results.", "values": {"refractive_index_at_long_wavelengths": 1.85, "electronic_permittivity": 3.4, "refractive_index_at_589_nm": 1.87, "refractive_index_at_589_nm_by_polarisation": {"at 24° from a": 1.86, "at 42° from c": 1.87, "along b": 1.89}, "birefringence_at_long_wavelengths": 0.025, "birefringence_at_589_nm": 0.026, "abbe_number": 45, "onset_of_direct_absorption_at_1_per_μm_eV": 5.44, "onset_above_band_gap_eV": 0.11, "onset_of_direct_absorption_at_10_per_μm_eV": 6.24, "direct_absorption_at_589_nm_per_μm": 0, "efficiency_of_an_ideal_solar_cell_0.5_μm_thick_by_direct_absorption_percent": 0.0}, "structure": {"cell": {"a": 7.379, "b": 10.587, "c": 11.321, "beta": 108.04}, "sites": [["Y", "4e", 0.0202, 0.102, 0.301], ["Y", "4e", 0.1624, 0.6188, 0.5848], ["Y", "4e", 0.3418, 0.1265, 0.9392], ["Y", "4e", 0.4791, 0.6158, 0.2198], ["Ga", "4e", 0.2091, 0.1725, 0.6244], ["Ga", "4e", 0.3431, 0.6694, 0.8923], ["O", "4e", 0.068, 0.2352, 0.4749], ["O", "4e", 0.0785, 0.5083, 0.3942], ["O", "4e", 0.2084, 0.744, 0.2517], ["O", "4e", 0.2118, 0.0051, 0.6529], ["O", "4e", 0.2328, 0.2438, 0.2716], ["O", "4e", 0.3041, 0.5064, 0.8405], ["O", "4e", 0.3675, 0.7346, 0.0456], ["O", "4e", 0.4315, 0.2559, 0.1123], ["O", "4e", 0.4358, 0.5068, 0.6082]], "relaxed_in": "r²SCAN", "starting_structure": "a calculated one from the Materials Project"}, "ground_state": {"method": "r²SCAN", "program": "dft", "energy_above_hull_meV_per_atom": 29, "magnetic_order": "none"}, "notes_on_the_results": {"notes": ["Every transition is moved up by 1.06 eV, which makes the least direct gap 5.33 eV, as in HSE06. That is also its band gap.", "The transition across r²SCAN's least direct gap, at Γ, is allowed: its Kane energy 2|p|²/m is 1.41 eV, as a mean over polarisations.", "Some polarisation reaches 1 per μm at 5.35 eV, and at 5.53 eV all of them do, a spread of 0.18 eV. The first polarisation lies at 8° from a and the last along b, 90° apart.", "Up to 12 eV, the mean ε₂, smoothed by 0.1 eV, has a peak of 4.9 at 10.3 eV.", "The onsets share the error of HSE06's gap. In our tests on crystals other than halides to which it gave 4 to 6 eV, HSE06 missed 14 measured band gaps by 0.4 eV on average, nearly always too narrow, and 28 edges of absorption by as much, either way.", "The remaining notes are on the crystal's structure and ground state.", "Learned potentials relaxed some other structures of this formula and put them higher, and DFT didn't calculate them, so one may still be lower."]}, "run_times": {"this_property": ["HSE06 single point with band energies (60 atoms, 6 k-points, bands at 6 k-points): 70 s on 32 vCPUs (Intel Xeon).", "r²SCAN single point with independent-particle optics (60 atoms, 24 k-points, 507 bands, k·p interpolation between the k-points): 2.3 min on 16 vCPUs (AMD EPYC).", "r²SCAN single point with independent-particle optics (60 atoms, 24 k-points, 1 k-point for the optics, 183 empty bands): 54 s on 16 vCPUs (AMD EPYC).", "Together these used 89 vCPU-minutes."]}}